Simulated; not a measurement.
{"reaction": "[Cd(NEtMe)2]2 → 2 Cd(NEtMe)2", "what": "Splitting the dimer of bis(ethylmethylamido)cadmium, in the gas", "ligands": {"NEtMe": "ethylmethylamido"}, "about": "Each species is calculated as one uncharged molecule in vacuum, in its lowest form found, whatever its form in a real solid, liquid or vapour. Molecules are chosen to fill series, and some have never been made.", "series": ["Splitting the dimer of M(NEtMe)2, in the gas", "Splitting the dimer of CdZ2, in the gas"], "method": {"program": "The DFT code, in Gaussian basis sets, with all electrons and scalar relativity (X2C).", "structures": "Shapes, conformers and spins were searched with the learned potential OrbMol-v2. The lowest few of each spin were then relaxed in PBE0-D3(BJ), which also gave the harmonic vibrations. That used x2c-TZVPPall on C and H, and the energies' basis on other atoms.", "energies": "Single points on those structures, each with a search for lower electronic states, in x2c-TZVPPall (quadruple zeta from K on) with added diffuse functions, and with no counterpoise correction. Open shells are unrestricted, and so is a singlet where that lowers it. Each species has the spin that is lowest in ωB97M-V, which is the main method. ωB97M(2) is a double hybrid.", "thermal_terms": "An ideal gas at 1 bar, of rigid rotors with PBE0-D3(BJ)'s unscaled harmonic vibrations. The entropy of modes under about 100 cm⁻¹ is damped by Grimme's formula. Only one conformer counts, so entropies and free energies of floppy molecules are rough. All the methods share these terms, and the spin–orbit shift.", "charges_and_bond_orders": "Intrinsic charges and spin populations come from the DFT code's own form of intrinsic atomic orbitals, and bond orders are Wiberg–Mayer indices in similar orbitals.", "spin_orbit_coupling": "Its shift is that of self-consistent two-component PBE0, in a triple-zeta basis with spin–orbit core potentials on heavy atoms. A light degenerate radical has its first-order lowering instead, and a free F, Cl or Br atom has its hydride's shift plus that lowering (an atom's from the DFT code's built-in PBE atom)."}, "check_against_measurements": "This reaction counts as unchecked, as the check had too few cases like it. On 20 measured enthalpies of splitting dimers (halides of Li, Na, K, Al, Ga, In, Sn and Fe, and Al2Me6), ωB97M-V is off by a mean of 5 kJ/mol (3.1%), and passes the marks that were set beforehand.", "check_of_the_search": "Of 139 random reactions that were searched again, with 2.5 times the effort and other random starts, 0 of 263 species and 2 of 32 saddles came out over 4 kJ/mol lower. The largest fall in a barrier was 41 kJ/mol (13%). The reaction enthalpies moved by a mean of 0.1 kJ/mol (0.04%). That leaves out 1 whose repeat hadn't ended.", "products_less_reactants": {"enthalpy_at_298_K_kJ_per_mol": {"ωB97M-V": 152.5, "PBE0-D3(BJ)": 141.6, "r²SCAN-D4": 141.8, "ωB97M(2)": 152.1}, "agreement": "The 4 values agree on its sign. They span 11 kJ/mol, or 7% of ωB97M-V's.", "its_parts_kJ_per_mol": {"ωB97M-V electronic energy": 157.3, "spin–orbit shift": -0.1, "PBE0-D3(BJ) zero-point energy": -3.7, "heating to 298 K": -1.0}, "PBE0-D3(BJ)_entropy_at_298_K_J_per_mol_K": 210, "ωB97M-V_Gibbs_energy_at_1_bar_kJ_per_mol": {"298 K": 90, "500 K": 45, "700 K": 2}, "D3(BJ)_dispersion's_part_of_PBE0's_value_kJ_per_mol": 44.0}, "ceilings_on_the_rate": {"method": "A rough ceiling, as no path was searched: the equilibrium constant, times the rate at which the two products would rejoin if every collision of hard spheres 5 Å across did so, and at most kT/h. A barrier to rejoining, a change of spin or the need to line up makes the real rate lower, perhaps by powers of ten. It's the forward rate alone, in the high-pressure limit, so a small molecule at a reactor's pressure can be far slower, and a surface far faster. The rates aren't checked against measurements, and an error of 10 kJ/mol changes one 8-fold at 300 °C. The methods share their entropies, whose error can be tenfold too, and isn't in the spread.", "200 °C": {"log10_of_the_rate_per_s": {"ωB97M-V": 3.6, "PBE0-D3(BJ)": 4.8, "r²SCAN-D4": 4.8, "ωB97M(2)": 3.6}, "spread_across_methods_in_powers_of_ten": 1.2, "in_ωB97M-V": {"set_by": "the products' parting", "ΔH_kJ_per_mol": 150, "log10_of_the_prefactor_of_exp(−ΔH/RT)_per_s": 20.1}}, "300 °C": {"log10_of_the_rate_per_s": {"ωB97M-V": 6.5, "PBE0-D3(BJ)": 7.5, "r²SCAN-D4": 7.5, "ωB97M(2)": 6.6}, "spread_across_methods_in_powers_of_ten": 1.0, "in_ωB97M-V": {"set_by": "the products' parting", "ΔH_kJ_per_mol": 148, "log10_of_the_prefactor_of_exp(−ΔH/RT)_per_s": 20.0}}, "400 °C": {"log10_of_the_rate_per_s": {"ωB97M-V": 8.6, "PBE0-D3(BJ)": 9.4, "r²SCAN-D4": 9.4, "ωB97M(2)": 8.6}, "spread_across_methods_in_powers_of_ten": 0.8, "in_ωB97M-V": {"set_by": "the products' parting", "ΔH_kJ_per_mol": 146, "log10_of_the_prefactor_of_exp(−ΔH/RT)_per_s": 20.0}}}, "species": [{"species": "[Cd(NEtMe)2]2", "name": "bis(ethylmethylamido)cadmium dimer", "formula": "C12H32Cd2N4", "spin": "singlet", "starts_relaxed": {"by the learned potential": 92, "by DFT, until clearly higher": 2}, "in_PBE0-D3(BJ)": {"bonds_to_the_centre": [{"ligand": "NEtMe", "count": 2, "binds": "bridging", "distances_Å": {"Cd–N": [2.197, 2.279]}, "sum_of_those_bonds'_orders": 0.54, "ligand's_intrinsic_charge_e": -0.66}, {"ligand": "NEtMe", "count": 2, "distances_Å": {"Cd–N": 2.032}, "bond_order": 0.5, "relaxed_force_constant_N_per_m": 222, "ligand's_intrinsic_charge_e": -0.68}], "angles_degrees": {"N–Cd–N": [88, 124, 147]}, "distance_between_the_centres_Å": 3.21, "bond_order_between_the_centres": 0.0, "centre's_charge_e": {"intrinsic": 1.34, "Bader": 1.05}, "dipole_moment_D": 0.25, "highest_filled_level_eV": -5.13, "orbital_gap_eV": 4.64, "zero_point_energy_kJ_per_mol": 1149.3, "entropy_at_298_K_J_per_mol_K": 774, "strongest_harmonic_infrared_bands_[cm⁻¹,km/mol]": [[2905, 268], [2927, 524], [2953, 234], [2966, 226], [3083, 227]], "atoms_Å": "Cd 0.000 0.000 0.000; C 3.307 0.436 -0.121; C 2.852 -0.773 -0.908; N 1.666 -1.391 -0.343; C 1.292 -2.550 -1.137; H 4.200 0.879 -0.564; H 2.536 1.214 -0.098; H 3.553 0.170 0.912; H 2.668 -0.475 -1.953; H 3.673 -1.506 -0.947; H 2.093 -3.303 -1.160; H 0.401 -3.032 -0.725; H 1.072 -2.285 -2.182; C -0.138 1.125 -2.971; C -1.318 1.676 -2.200; N -1.239 1.400 -0.796; C -2.350 1.939 -0.066; H -0.203 1.376 -4.031; H 0.800 1.533 -2.585; H -0.094 0.033 -2.892; H -1.367 2.767 -2.365; H -2.250 1.274 -2.641; H -2.420 3.034 -0.181; H -3.324 1.530 -0.390; H -2.255 1.736 1.003; Cd 1.804 -1.875 1.880; C -1.513 -2.310 1.999; C -1.054 -1.103 2.787; N 0.135 -0.490 2.223; C 0.511 0.670 3.017; H -2.409 -2.749 2.440; H -0.744 -3.090 1.978; H -1.754 -2.044 0.965; H -0.874 -1.401 3.833; H -1.873 -0.367 2.824; H -0.288 1.425 3.037; H 1.403 1.149 2.606; H 0.728 0.405 4.062; C 2.130 -2.787 4.898; C 3.183 -3.507 4.086; N 3.154 -3.148 2.700; C 4.150 -3.832 1.928; H 2.176 -3.071 5.951; H 1.125 -3.027 4.534; H 2.266 -1.703 4.839; H 3.044 -4.596 4.212; H 4.176 -3.288 4.522; H 4.033 -4.929 1.963; H 5.173 -3.617 2.281; H 4.106 -3.538 0.876"}}, {"species": "Cd(NEtMe)2", "name": "bis(ethylmethylamido)cadmium", "formula": "C6H16CdN2", "spin": "singlet", "starts_relaxed": {"by the learned potential": 40, "by DFT, until clearly higher": 3}, "in_PBE0-D3(BJ)": {"bonds_to_the_centre": [{"ligand": "NEtMe", "count": 2, "distances_Å": {"Cd–N": 1.999}, "bond_order": 0.52, "relaxed_force_constant_N_per_m": 238, "ligand's_intrinsic_charge_e": -0.64}], "angles_degrees": {"N–Cd–N": [174]}, "centre's_charge_e": {"intrinsic": 1.28, "Bader": 1.0}, "dipole_moment_D": 0.43, "highest_filled_level_eV": -5.48, "orbital_gap_eV": 4.96, "zero_point_energy_kJ_per_mol": 572.8, "entropy_at_298_K_J_per_mol_K": 492, "strongest_harmonic_infrared_bands_[cm⁻¹,km/mol]": [[2915, 251], [2935, 298], [2950, 227], [2978, 133], [3091, 125]], "atoms_Å": "Cd 0.000 0.000 0.000; C 2.002 2.290 0.794; C 0.730 2.445 1.598; N -0.123 1.291 1.521; C -1.325 1.445 2.294; H 1.786 2.189 -0.276; H 2.561 1.407 1.117; H 2.651 3.160 0.910; H 0.205 3.359 1.266; H 0.998 2.627 2.652; H -1.092 1.623 3.355; H -1.951 2.291 1.962; H -1.943 0.546 2.249; C -0.777 0.163 -3.061; C -0.370 -1.252 -2.716; N 0.299 -1.348 -1.447; C 0.700 -2.696 -1.143; H 0.090 0.829 -3.054; H -1.232 0.213 -4.052; H -1.514 0.550 -2.348; H -1.262 -1.903 -2.758; H 0.304 -1.627 -3.504; H 1.239 -2.744 -0.194; H -0.146 -3.401 -1.079; H 1.378 -3.086 -1.918"}}], "notes_on_the_results": {"remarks": ["The dimer is bridged by 2 NEtMe."]}, "run_times": ["search over shapes, conformers and spins, with the learned potential OrbMol-v2, 2 runs (25 to 50 atoms): 124 to 1,269 s each on 4 vCPUs (AMD EPYC).", "PBE0-D3(BJ) relaxations and vibrations, in the DFT code (50 atoms): 1,352 s on 32 vCPUs (AMD EPYC).", "single points in four functionals, with PBE0's charges and bond orders, in the DFT code (50 atoms): 285 s on 32 vCPUs (AMD EPYC).", "PBE0-D3(BJ) relaxations and vibrations, in the DFT code (25 atoms): 644 s on 8 vCPUs (AMD EPYC).", "single points in four functionals, with PBE0's charges and bond orders, in the DFT code (25 atoms): 237 s on 8 vCPUs (AMD EPYC).", "PBE0 single points without and with spin–orbit coupling, in the DFT code (50 atoms): 44 s on 16 vCPUs (AMD EPYC).", "PBE0 single points without and with spin–orbit coupling, in the DFT code (25 atoms): 28 s on 8 vCPUs (AMD EPYC)."]}